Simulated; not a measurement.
{"formula": "CdS", "space_group": "R3m", "property": "spin–orbit splittings at the band edges", "method": {"name": "r²SCAN with spin–orbit coupling", "program": "dft", "known_error": "In our tests on 11 semiconductors with no atom heavier than tellurium, r²SCAN's split-off energies were typically 5% under the measured ones (in Carrier and Wei, arXiv:cond-mat/0403409), while its gaps are usually too narrow, and its spin splittings have had only one test against measurement (Sakano et al., arXiv:1205.3005)."}, "notes": ["The bands, and so the gap, were made self-consistent with spin–orbit coupling, with no atom moved.", "The remaining notes are on the crystal's structure and ground state.", "The gap in r²SCAN+rVV10 is typically 20 to 30% too narrow, by our tests."], "structure": {"cell": {"a": 4.14, "c": 40.48}, "sites": [["Cd", "3a", 0, 0, 0], ["Cd", "3a", 0, 0, 0.1667], ["Cd", "3a", 0, 0, 0.4167], ["Cd", "3a", 0, 0, 0.5833], ["S", "3a", 0, 0, 0.0626], ["S", "3a", 0, 0, 0.2293], ["S", "3a", 0, 0, 0.4794], ["S", "3a", 0, 0, 0.646]], "relaxed_in": "r²SCAN+rVV10", "starting_structure": "a calculated one from the Alexandria database"}, "values": {"r²SCAN_gap_without_the_coupling_eV": 1.62, "r²SCAN_gap_with_the_coupling_eV": 1.6, "valence_top_at": "Γ", "conduction_bottom_at": "Γ", "valence_spin_splitting_meV": 0, "valence_spin_splitting_coefficient_α_eV_Å": "under 0.05", "conduction_spin_splitting_meV": 0, "conduction_spin_splitting_coefficient_α_eV_Å": "under 0.05"}, "measured": ["Measured on CdS (phase not stated): band gap 2.4 eV (direct, bulk).", "Measured on CdS (P63mc): band gap 2.42 eV.", "Measured on CdS (P63mc): band gap 2.42 eV (bulk)."], "ground_state": {"method": "r²SCAN+rVV10", "program": "dft", "energy_above_hull_meV_per_atom": 0, "magnetic_order": "none"}, "notes_on_the_results": {"notes": ["Without the coupling, the valence edge at Γ has three levels within 22 meV. With it, the second pair of levels there lies 10.0 meV lower than the first, and the third 51 meV lower. The closest fit to one threefold level has a split-off energy of 42 meV. That doesn't count as a value, since unrelated levels can fit so small an energy by chance.", "Without the coupling, the conduction edge isn't a threefold level that lies clear of the other bands, so it gets no split-off energy.", "Spins at the valence edge: the band's two branches lie within 1 meV of each other. Near Γ they have no splitting that is linear in k, or one with a coefficient under 0.05 eV Å. The fit gives about 0.027, which is too small to be resolved here.", "Spins at the conduction edge: the band's two branches lie within 1 meV of each other. Near Γ they have no splitting that is linear in k, or one with a coefficient under 0.05 eV Å. The fit gives about 0.005, which is too small to be resolved here."]}, "run_times": {"this_property": ["r²SCAN single point, 2 runs (8 atoms): 9 s (64 k-points) and 14 s (196 k-points) on 4 vCPUs (AMD EPYC).", "r²SCAN single point with band energies, 2 runs (8 atoms, 64 k-points): 7 s (bands at 3 k-points) and 13 s (bands at 41 k-points) on 4 vCPUs (AMD EPYC).", "r²SCAN+SOC single point with band energies (8 atoms, 64 k-points, with a search for the band edges over many further k-points): 20 s on 16 vCPUs (AMD EPYC).", "Together these used 8.2 vCPU-minutes."]}}